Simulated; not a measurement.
{"formula": "MgZnO2", "space_group": "R-3m", "property": "point defect", "of": {"defect": "Cl on O's site"}, "method": {"name": "r²SCAN supercell at one k-point, searched from several starting structures in PBEsol, corrected for its size, and set against HSE06's band edges", "program": "VASP 6.6.1, with our DFT code for the band edges and the permittivity, and pydefect 0.10.1 for the correction", "known_error": "Twenty donors' levels were 0.15 eV from measured ones on average, but the seven deeper than 0.1 eV were 0.4 off and the worst 1.4; formation energies were 0.5 eV off for Schottky and Frenkel pairs, nearly all in halides, and a like calculation of neutral oxygen vacancies was 0.8 eV off."}, "notes": ["Charges from +1 to −1 were calculated, in a supercell of 80 atoms whose images lie 9.9 Å apart. There, at one mean-value k-point, away from Γ, VASP relaxed ten defect structures with PBEsol, and then, with r²SCAN, the best at each charge that the defect held. A relaxation stops, often at its first step in the second functional, once it is predicted to gain under 4 meV more in the first or 8 meV in the second, and that gain is counted. One that runs out of steps may have up to 50 meV left. The size correction (after Kumagai and Oba) uses a static permittivity of 14.0 to 16.5 by axis.", "The remaining notes are on the crystal's structure and ground state.", "The gap in r²SCAN is typically 20 to 30% too narrow, by our tests."], "caution": "Some of these results are doubtful; see the notes after them.", "structure": {"cell": {"a": 3.001, "c": 14.626}, "sites": [["Mg", "3a", 0, 0, 0], ["Zn", "3b", 0, 0, 0.5], ["O", "6c", 0, 0, 0.2523]], "relaxed_in": "r²SCAN", "starting_structure": "a calculated one from the Alexandria database"}, "values": {"host_band_gap_eV": 4.47, "stable_charges": [1, 0], "transition_levels": [{"charges": "+1/0", "above_valence_band_eV": 4.45, "below_conduction_band_eV": 0.02, "kind": "shallow donor"}], "formation_energy_with_fermi_level_at_valence_band_top_eV": {"+1": -0.35, "0": 4.1}, "formation_energy_with_fermi_level_in_mid_gap_eV": 1.88, "growth_for_these_energies": {"favours_the_defect": "most", "chemical_potentials_from_elements_at_0_K_eV": {"Cl": -2.07, "O": -3.27}, "in_equilibrium_with": ["the phases into which the crystal would decompose, in its place", "elemental Zn", "solid ZnO from the Materials Project", "solid ZnCl₂ from the Materials Project"]}}, "ground_state": {"method": "r²SCAN", "program": "our DFT code", "energy_above_hull_meV_per_atom": 50, "magnetic_order": "none"}, "notes_on_the_results": {"notes": ["Aligned by the mean electrostatic potential, HSE06's valence-band top lies 0.92 eV below r²SCAN's, and its conduction-band bottom 0.19 eV above r²SCAN's, whose gap is 3.36 eV with the supercell's settings. Unless it is said below, a deep level stays put while those edges move, so its depth changes by that edge's shift.", "The level (+1/0) is shallow: no deeper state of its electron was found by a search that began in PBEsol, and a hydrogen-like model with a calculated band mass of 0.3 free-electron masses binds it by roughly 0.017 eV.", "At a charge of +1, it has 3 Zn at 2.33 Å and 3 Mg at 2.36 Å, where O had 3 Mg at 2.10 Å and 3 Zn at 2.14 Å.", "These energies put the crystal 50 meV per atom above its competing phases of other formulas, so it is taken as level with them, which narrows the chemical potentials' range or fixes them.", "At a charge of −1 the extra electrons spread widely from each of the search's usual starting structures that settled in PBEsol, whose conduction band lies too low. So four distorted starting structures were relaxed again at a k-point where that band lies 1.14 eV higher. None gave a settled structure with those electrons localised in the gap. A DX centre isn't ruled out.", "Cl₂ and O₂ are taken as no richer than at 1000 K and 1 bar, and all else is at 0 K. With the Fermi level less than 0.35 eV above the valence-band top its energy is below zero, so it would form until it had pushed the Fermi level back. No growth is in equilibrium with so unstable a crystal. Its own atoms' chemical potentials are on average 0.05 eV higher than those that are used, and one element's may be many times that, which would shift the formation energies, but not the levels.", "Only the nearest neighbours are listed, so longer bonds may be left out. HSE06 often makes so wide a gap too narrow, by a few tenths of an eV or, in the widest, by over 2 eV, so levels may lie further from one edge or both than is given, and one just inside the true gap may be missed. The edges' error also passes into the formation energies of charged states, and of those with a shallow or localised carrier."]}, "run_times": {"this_property": ["Our DFT code, r²SCAN single point (4 atoms, 256 k-points): 5 s on 4 vCPUs (AMD EPYC).", "Our DFT code, HSE06 single point with band energies (4 atoms, 196 k-points, bands at 2 k-points): 9 s on 16 vCPUs (AMD EPYC).", "Our DFT code, r²SCAN single point with band energies (4 atoms, 500 k-points, bands at 4 k-points): 3 s on 4 vCPUs (AMD EPYC).", "Our DFT code, r²SCAN DFPT Γ-point phonons, permittivity and Born charges with their ground state (4 atoms, 256 k-points, further k-points of its own for the field's response): 10 s on 4 vCPUs (AMD EPYC).", "pydefect, finite-size charge corrections, 9 runs: 2 s each on 4 vCPUs (Intel Xeon), summing to 18 s.", "Its runs, timed or not, include those on the perfect crystal, and any on an element, but not those behind its hull of competing phases."]}}